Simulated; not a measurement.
{"series": "Capture at the (+3/+2) level of Te on an anion's site, in several hosts", "what_changes": "the host", "about": "These values are gathered from the members' own records, and the series may have further members that aren't given here. A pair of members is compared in the methods that have both. The methods disagree on it if two put it in opposite orders, each by more than any stated margin, and it's otherwise too close to tell if one is within that margin. Signs are counted likewise. A percentage is null where the mean size is within the margin. Agreement between methods doesn't show that they're right.", "quantities": [{"quantity": "the level above the valence band, in eV", "methods_and_checks": ["DFT, in supercells of 120 to 224 sites, with the screened hybrid HSE06, r²SCAN with 1/ε∞ of exact exchange (DD-r²SCAN), the middle-range hybrid HISS and plain r²SCAN. Each has its own band edges and its own curves, along the line between the two charges' minima. A small v is a vacancy. HSE06's levels passed their lab check, missing 55 measured ones, mostly in Si, Ge and GaN, by 0.13 eV on average (10% of the gap), while HISS's and r²SCAN's failed it. HSE06's differences within a host missed by 0.14 eV, nearly their own mean size, its only three in oxides were about 0.4 eV too shallow, and no gate oxide or silicon nitride was checked."], "members": [{"member": "Te_O in β-Ga₂O₃", "note": "It lies on site 1 of O's 3 kinds (3 Ga at a mean 1.91 Å in the crystal). +3 is never the stable charge.", "HSE06": 1.52, "DD-r²SCAN": 2.12, "HISS": 1.95, "r²SCAN": 0.79}, {"member": "Te_O in α-quartz SiO₂", "note": "Its own record has further notes. In Te_O(+3), Te has left its site. It's outside the gap in r²SCAN.", "HSE06": 0.63, "DD-r²SCAN": 1.98, "HISS": 1.21}]}, {"quantity": "the mean of the two charges' relaxation energies, in eV", "methods_and_checks": ["DFT, in supercells of 120 to 224 sites, with the screened hybrid HSE06, r²SCAN with 1/ε∞ of exact exchange (DD-r²SCAN), the middle-range hybrid HISS and plain r²SCAN. Each has its own band edges and its own curves, along the line between the two charges' minima. A small v is a vacancy. These missed their lab check: 20 in HSE06, mostly in GaN, were too large by 0.17 eV on average (53% of their mean), as an offset and not a factor, though changes within a host were good to 28%."], "members": [{"member": "Te_O in β-Ga₂O₃", "note": "It lies on site 1 of O's 3 kinds (3 Ga at a mean 1.91 Å in the crystal). +3 is never the stable charge.", "HSE06": 1.1, "DD-r²SCAN": 1.18, "HISS": 1.24, "r²SCAN": 0.99}, {"member": "Te_O in α-quartz SiO₂", "note": "Its own record has further notes. In Te_O(+3), Te has left its site. r²SCAN's rests on an extended curve.", "HSE06": 2.06, "DD-r²SCAN": 2.37, "HISS": 2.29, "r²SCAN": 1.87}], "agreement": {"margin": 0.03, "all methods": {"on_each_member's_sign": {"agree": 2, "disagree": 0}, "on_each_pair's_order": {"agree": 1, "disagree": 0}}, "DD-r²SCAN against HSE06": {"on_each_member's_sign": {"agree": 2, "disagree": 0}, "on_each_pair's_order": {"agree": 1, "disagree": 0}, "mean_difference": 0.195, "mean_absolute_difference_as_percent_of_the_mean_size": 12.3, "mean_absolute_difference_in_changes_between_members_as_percent_of_their_mean_size": 24.0}, "HISS against HSE06": {"on_each_member's_sign": {"agree": 2, "disagree": 0}, "on_each_pair's_order": {"agree": 1, "disagree": 0}, "mean_difference": 0.185, "mean_absolute_difference_as_percent_of_the_mean_size": 11.7, "mean_absolute_difference_in_changes_between_members_as_percent_of_their_mean_size": 9.4}, "r²SCAN against HSE06": {"on_each_member's_sign": {"agree": 2, "disagree": 0}, "on_each_pair's_order": {"agree": 1, "disagree": 0}, "mean_absolute_difference_as_percent_of_the_mean_size": 9.5, "mean_absolute_difference_in_changes_between_members_as_percent_of_their_mean_size": 8.3}}}, {"quantity": "the classical barrier to capturing a hole, in eV, where the level is in the gap and the curves give one under 2.5", "methods_and_checks": ["DFT, in supercells of 120 to 224 sites, with the screened hybrid HSE06, r²SCAN with 1/ε∞ of exact exchange (DD-r²SCAN), the middle-range hybrid HISS and plain r²SCAN. Each has its own band edges and its own curves, along the line between the two charges' minima. A small v is a vacancy. These missed their lab check: half of 16 in HSE06 were 0.12 to 2.3 eV where the measured activation energy is under 0.09, so a high one doesn't show that the real capture is slow."], "members": [{"member": "Te_O in β-Ga₂O₃", "note": "It lies on site 1 of O's 3 kinds (3 Ga at a mean 1.91 Å in the crystal). +3 is never the stable charge.", "HSE06": 0.06, "r²SCAN": 0.01}, {"member": "Te_O in α-quartz SiO₂", "note": "Its own record has further notes. In Te_O(+3), Te has left its site. DD-r²SCAN's rests on an extended curve.", "DD-r²SCAN": 0.01}]}]}